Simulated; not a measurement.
{"formula": "CrNbS5", "space_group": "P2_1/m", "property": "surface energy and work function", "of": {"face": "(2 0 -1)", "terminations": ["S, with Cr at 1.68 Å, 2 S (out of NbS2) at 1.99 Å, S at 2.24 Å, S at 3.31 Å, Nb (out of NbS2) at 3.55 Å and Cr at 3.87 Å beneath it as cut", "2 S (out of NbS2), with Nb (out of NbS2) at 1.56 Å, S at 2.35 Å, S at 2.50 Å, S at 3.40 Å and Cr at 4.03 Å beneath it as cut"]}, "method": {"name": "r²SCAN+rVV10 on a slab", "program": "dft", "known_error": "In our r²SCAN tests on four faces of Fe and Ni, work functions were 0.25 to 1.0 eV too low, and Fe's mean surface energy matched measurement; other magnets' are untested."}, "notes": ["The slab was started in the crystal's magnetic order, and no other was tried at the face.", "The surface stress is rough: in our test on one face of a metal, it went from 0.8 to 1.9 N/m with the mesh and the thickness.", "Layers, chains or molecules can stay where the learned potential left them, with forces under the limit, so the outer atoms' moves are unsure.", "The moments are sizes, for each element's outermost atoms, however deep those lie. Each is within a sphere whose radius is about 0.4 of its atom's shortest bond, so a change in that bond at the face changes the value by that alone.", "The cut isn't flat, but goes round some atoms.", "The cut breaks 1.7 Cr–S (2.43 Å) and 1.7 Nb–S (2.56 Å) bonds per nm², for the two new faces together.", "The slab's two sides differ, so its energy and stress are their means, and any pair of numbers is in the order of the terminations.", "The slab is bare and stoichiometric. A learned potential (PET-OMat) chose its cut and starting positions, from which r²SCAN+rVV10 relaxed it, with its middle held. A reconstruction may have been missed, and no other thickness was tried.", "The remaining notes are on the crystal's structure and ground state.", "Without a U, r²SCAN+rVV10 can turn an insulating sulfide or selenide with moments into a metal, as r²SCAN did GaV₄S₈ in our tests, though most such metals had no gap in HSE06 either.", "r²SCAN+rVV10 can give a metal moments that are too large, or that the real one lacks, and can choose the wrong order."], "caution": "The crystal's structure or ground state is in some doubt; see the notes after the results.", "structure": {"cell": {"a": 8.683, "b": 3.394, "c": 9.926, "beta": 116.26}, "sites": [["Cr", "2e", 0.0752, 0.25, 0.3981], ["Nb", "2e", 0.7699, 0.25, 0.86], ["S", "2e", 0.0153, 0.25, 0.1344], ["S", "2e", 0.1365, 0.25, 0.6499], ["S", "2e", 0.3421, 0.25, 0.0162], ["S", "2e", 0.4699, 0.25, 0.2478], ["S", "2e", 0.7242, 0.25, 0.5868]], "relaxed_in": "r²SCAN+rVV10", "starting_structure": "a calculated one from the Alexandria database", "slab": {"atoms": 42, "thickness_A": 13.0, "surface_cell": {"a": 3.39, "b": 17.8, "gamma": 90.0}}}, "values": {"mean_surface_energy_J_per_m2": 0.46, "work_function_eV": [5.51, 4.89], "mean_tensile_surface_stress_averaged_over_directions_N_per_m": 0.5, "outer_atoms_move_out_from_slab_middle_A": [{"S": -0.43}, {"S": -0.06}], "moment_within_spheres_of_topmost_atoms_μB": [{"Cr": 2.18}, {"Cr": 2.59}], "their_moment_within_spheres_in_the_crystal_μB": [{"Cr": 2.58}, {"Cr": 2.58}]}, "ground_state": {"method": "r²SCAN+rVV10", "program": "dft", "energy_above_hull_meV_per_atom": 4, "magnetic_order": "ferromagnetic", "kind_of_order_is_decided_in_this_method": false}, "notes_on_the_results": {"notes": ["The remaining notes are on the crystal's structure and ground state.", "The magnetic order is undecided, since the lowest states are too close to rank with confidence."]}, "run_times": {"this_property": ["The learned potential PET-OMat, first guess at the structure, which DFT may not use (14 atoms): 11 s on 4 vCPUs (AMD EPYC).", "The learned potential PET-OMat, screening and relaxations of candidate slabs, 3 runs (at most 96 atoms): from 84 s (1 face) to 4.3 min (14 faces) on 16 vCPUs, summing to 7.5 min.", "r²SCAN+rVV10 relaxation in a fixed cell, 3 runs (spin-polarised, cell with vacuum): from 2.0 min (28 atoms, 44 k-points, 5 steps) to 5.0 min (42 atoms, 33 k-points, 6 steps) on 16 vCPUs (Intel Xeon), summing to 11 min.", "r²SCAN+rVV10 single point, 6 runs (spin-polarised): from 56 s (14 atoms, 960 k-points) to 6.3 min (42 atoms, 64 k-points, cell with vacuum) on 16 vCPUs (Intel Xeon), summing to 14 min.", "Together these used 8.6 vCPU-hours.", "These runs were for 3 cuts of its faces together."]}}